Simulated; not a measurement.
{"formula": "KCaZnF6", "space_group": "Imma", "property": "relaxed structure and formation energy", "method": {"name": "r²SCAN", "program": "dft", "known_error": "On oxides and halides in our tests, it missed measured formation enthalpies by 0.07 eV per atom and volumes by 1% on average. Its competing phases and elements may have used any of our builds. Put on one zero, their energies agreed within 0.13 meV per atom in nine of ten, but about one magnetic run in fifty ended in another state."}, "notes": ["A learned potential took the relaxation's first steps, and DFT finished it. No distortion of lower symmetry was looked for, except any that an order of spins or orbitals brings, so the crystal may be unstable against one.", "The hull is built from a list of measured and predicted phases of these elements, in the same method. Most of those were relaxed by a learned potential and then loosely by DFT, which in a few left the potential's cell as it was.", "A label such as F1 counts that element's sites, in the structure's order.", "The formation energy is relative to bcc K, fcc Ca, hcp Zn and F₂ molecules.", "Our list of phases has no other structure of this formula, so none was compared.", "r²SCAN can choose the wrong magnetic order, or give one to a crystal that really has none."], "caution": "Some of these results are doubtful; see the notes after them.", "structure": {"cell": {"a": 7.275, "b": 7.465, "c": 9.665}, "sites": [["K", "4e", 0, 0.25, 0.6542], ["Ca", "4c", 0.25, 0.25, 0.25], ["Zn", "4a", 0, 0, 0], ["F", "4e", 0, 0.25, 0.0861], ["F", "4e", 0, 0.25, 0.3792], ["F", "16j", 0.1816, 0.0401, 0.8666]], "relaxed_in": "r²SCAN", "before_relaxation": {"source": "a calculated one from the Alexandria database", "space_group": "Imma", "cell": {"a": 7.41, "b": 7.607, "c": 9.855}, "sites": [["K", "4e", 0, 0.25, 0.6475], ["Ca", "4c", 0.25, 0.25, 0.25], ["Zn", "4a", 0, 0, 0], ["F", "4e", 0, 0.25, 0.0798], ["F", "4e", 0, 0.25, 0.3749], ["F", "16j", 0.1847, 0.0353, 0.8644]]}}, "values": {"formation_energy_eV_per_atom": -2.957, "energy_above_hull_meV_per_atom": 43, "cohesive_energy_eV_per_atom": 4.03, "band_gap_eV": 0.6, "gap_is_direct": false, "least_direct_gap_eV": 0.66, "density_g_per_cm3": 3.27, "volume_Å3_per_atom": 14.58, "magnetic_order": "antiferromagnetic", "kind_of_order_is_decided_in_this_method": true, "net_moment_μB_per_formula_unit": 0.0, "dimensions_of_bonding": 3, "is_polar": false, "nearest_neighbours_Å": {"Zn–F": 1.87, "Ca–F": 2.21, "K–F": 2.66}, "neighbours": {"K": "9 F (1 at 2.66, 4 at 2.80 and 4 at 2.90 Å)", "Ca": "8 F (2 at 2.21, 2 at 2.41 and 4 at 2.49 Å)", "Zn": "6 F (4 at 1.87 and 2 at 2.04 Å) [ZnF₆ octahedron, angles 82 to 98°]", "F1": "2 Zn at 2.04 Å (132° apart) and 2 Ca at 2.41 Å", "F2": "2 Ca at 2.21 Å (111° apart) and 1 K at 2.66 Å", "F3": "1 Zn at 1.87 Å, 1 Ca at 2.49 Å and 2 K at 2.80 and 2.90 Å"}, "shortest_distances_of_other_pairs_Å": {"Ca–Zn": 3.55, "Ca–Ca": 3.64, "Zn–Zn": 3.73, "K–Zn": 3.83}, "lowest_mixture_of_other_formulas": [{"formula": "K4Zn3F12", "space_group": "I4_1/amd", "share_of_atoms": 0.384, "formation_energy_eV_per_atom": -2.581, "structure_is_by_analogy": true}, {"formula": "CaF2", "space_group": "Fm-3m", "share_of_atoms": 0.333, "formation_energy_eV_per_atom": -4.245, "structure_is_from": "the Materials Project"}, {"formula": "K3Zn5F15", "space_group": "P4/mbm", "share_of_atoms": 0.232, "formation_energy_eV_per_atom": -2.546, "structure_is_by_analogy": true}, {"formula": "F2", "space_group": "C2/c", "share_of_atoms": 0.051, "formation_energy_eV_per_atom": -0.048, "structure_is_from": "the Materials Project"}], "energy_above_that_mixture_meV_per_atom": 43}, "notes_on_the_results": {"notes": ["Through its 8 F, Ca shares edges with 2 Ca and 4 Zn. Through its 6 F, Zn shares edges with 4 Ca, and corners with 2 Zn (Zn–F–Zn 132°). That count leaves out K.", "The band gap is indirect, from Γ to the zone-boundary point k = (0, 0.5, 0.5). The least direct gap lies at the zone-boundary point k = (0.5, 0, 0.5). Here k is in the reciprocal axes of the conventional cell.", "Where a spin is spread over several atoms, as here, the gap in r²SCAN was typically about half of HSE06's in our tests."]}, "run_times": {"relaxation_and_ground_state": ["The learned potential PET-MAD, first guess at the structure, which DFT may not use (18 atoms): 10 s on 4 vCPUs (Intel Xeon).", "r²SCAN single point, 2 runs (18 atoms): 9 s (45 k-points, spin-polarised) and 12 s (5×5×5 k-mesh, light settings) on 4 vCPUs.", "r²SCAN single point, 12 runs (spin-polarised): from 8 s (18 atoms, 5×5×5 k-mesh, light settings) to 43 s (72 atoms, 32 k-points, light settings) on 16 vCPUs (Intel Xeon), summing to 3.9 min.", "r²SCAN relaxation, 2 runs (18 atoms, 144 k-points, spin-polarised): 21 s (5 steps) and 24 s (6 steps) on 16 vCPUs (Intel Xeon).", "r²SCAN single point with band energies, 3 runs (18 atoms, 144 k-points, spin-polarised): from 14 s (bands at 34 k-points) to 37 s (bands at 144 k-points) on 16 vCPUs (Intel Xeon), summing to 76 s.", "Together these used 96 vCPU-minutes."]}}